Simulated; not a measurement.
{"formula": "HfC", "space_group": "Fm-3m", "property": "relaxed structure and ground state", "method": {"name": "r²SCAN", "program": "VASP 6.6.1", "in_general": "The crystal is relaxed with density functional theory in VASP, a plane-wave PAW code, using r²SCAN, a meta-GGA functional, with spin. DFT starts from a learned potential's guess (PET-MAD or PET-OMat) where that lies near the starting structure, and from the starting structure too where the guess goes far. A few collinear magnetic orders are tried wherever a moment survives, and the relaxation keeps the starting symmetry unless such an order lowers it. All this is at 0 K, for perfectly ordered crystals, without zero-point energy, spin–orbit coupling, a Hubbard U or long-range dispersion forces. VASP gives the energies, forces and stresses, and our own optimiser moves the atoms and the cell, with the stress corrected for the finite cutoff.", "caveats": ["In tests, the formation energies of hafnium's oxides and nitrides differed by up to 0.07 eV per atom between programs that used the same functional."]}, "values": {"volume_Å3_per_atom": 12.49, "density_g_per_cm3": 12.66, "formation_energy_eV_per_atom": -1.097, "cohesive_energy_eV_per_atom": 8.12, "band_gap_eV": 0.0, "magnetic_order": "none"}, "structure": {"cell": {"a": 4.641}, "sites": [["Hf", "4a", 0, 0, 0], ["C", "4b", 0.5, 0.5, 0.5]], "relaxed_in": "r²SCAN", "starting_structure": "a calculated one from the Materials Project", "before_relaxation": {"space_group": "Fm-3m", "cell": {"a": 4.634}, "sites": [["Hf", "4a", 0, 0, 0], ["C", "4b", 0.5, 0.5, 0.5]]}}, "notes_on_the_results": {"notes": ["Relaxed HfC: space group Fm-3m, 2 atoms in the primitive cell, 12.49 Å³ per atom, 12.66 g/cm³", "Neighbours: Hf has 6 C at 2.32 Å and 12 Hf at 3.28 Å [HfC₆ octahedron]. C has 6 Hf at 2.32 Å.", "Formation energy: −1.097 eV per atom, from hcp Hf (space group P6_3/mmc) and graphite (space group P6_3/mmc).", "Cohesive energy: 8.12 eV per atom, from free atoms. The elements' own are Hf 6.43, C 7.61. These all leave out spin–orbit coupling, which usually lowers a free atom's energy more than a bound one's, and so would probably lower the crystal's cohesive energy.", "Magnetism: no moments. No lower state came from starting with parallel spins.", "Band gap (r²SCAN): none, so it is a metal. Its electrons could fill whole bands, but these overlap the next by at least 1.47 eV. The density of states at the Fermi level, averaged over about 0.1 eV, is 0.11 per eV per atom."]}, "run_times": {"this_calculation": ["VASP, r²SCAN single point, 3 runs (2 atoms, light settings): from 14 s (12×12×12 k-mesh) to 27 s (12×12×12 k-mesh, spin-polarised) on 4 vCPUs (AMD EPYC), summing to 59 s.", "The learned potential PET-OMat, finite-difference Hessian to precondition DFT's relaxation, 2 runs (2 atoms): 8 to 9 s each on 4 vCPUs (AMD EPYC).", "VASP, r²SCAN relaxation, 2 runs (2 atoms): 24 s (16×16×16 k-mesh, 1 step) and 30 s (12×12×12 k-mesh, 2 steps) on 4 vCPUs (AMD EPYC).", "VASP, r²SCAN single point with band energies (2 atoms, 12×12×12 k-mesh, bands at 145 k-points): 29 s on 4 vCPUs (AMD EPYC).", "Together these used 11 vCPU-minutes."]}}